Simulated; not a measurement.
{"formula": "LiYF4", "space_group": "I4_1/a", "property": "relaxed structure and ground state", "method": {"name": "LAK", "program": "VASP 6.6.1", "in_general": "The crystal is relaxed with density functional theory in VASP, a plane-wave PAW code, using LAK, a meta-GGA functional, with spin. DFT starts from a learned potential's guess (PET-MAD or PET-OMat) where that lies near the starting structure, and from the starting structure too where the guess goes far. A few collinear magnetic orders are tried wherever a moment survives, and the relaxation keeps the starting symmetry unless such an order lowers it. All this is at 0 K, for perfectly ordered crystals, without zero-point energy, spin–orbit coupling, a Hubbard U or long-range dispersion forces. VASP gives the energies, forces and stresses, and our own optimiser moves the atoms and the cell, with the stress corrected for the finite cutoff."}, "structure": {"origin_choice": 2, "cell": {"a": 5.168, "c": 10.8}, "sites": [["Li", "4a", 0, 0.25, 0.125], ["Y", "4b", 0, 0.25, 0.625], ["F", "16f", 0.1619, 0.029, 0.7943]], "relaxed_in": "LAK", "starting_structure": "a measured one from the Crystallography Open Database", "before_relaxation": {"space_group": "I4_1/a", "origin_choice": 2, "cell": {"a": 5.164, "c": 10.741}, "sites": [["Li", "4a", 0, 0.25, 0.125], ["Y", "4b", 0, 0.25, 0.625], ["F", "16f", 0.1645, 0.0317, 0.7937]]}}, "values": {"volume_Å3_per_atom": 12.02, "density_g_per_cm3": 3.96, "formation_energy_eV_per_atom": -4.139, "band_gap_eV": 8.62, "least_direct_gap_eV": 8.67, "magnetic_order": "none"}, "measured": ["Measured at an unlisted temperature: a = 5.164 Å and c = 10.741 Å (Garcia and Ryan, Acta Crystallographica C, 1993; COD 2001129). The relaxed volume is 0.7% larger. In the measured cell, the relaxed fractional coordinates put every atom within 0.02 Å of its measured place."], "notes_on_the_results": {"notes": ["Relaxed LiYF₄: space group I4_1/a, 12 atoms in the primitive cell, 12.02 Å³ per atom, 3.96 g/cm³", "Neighbours: Li has 4 F at 1.88 Å [LiF₄ tetrahedron, angles 102 to 125°]. Y has 8 F (4 at 2.26 and 4 at 2.31 Å) [YF₈ triangular dodecahedron]. F has 1 Li at 1.88 Å and 2 Y at 2.26 and 2.31 Å. The shortest Li–Y distance is 3.65 Å, Li–Li 3.74 Å and Y–Y 3.74 Å.", "Formation energy: −4.139 eV per atom, from bcc Li (space group Im-3m), hcp Y (space group P6_3/mmc, ferromagnetic in LAK, unlike the real metal) and F₂ molecules.", "Magnetism: no moments survive from a start with parallel spins.", "Band gap (LAK): 8.62 eV, indirect, from the zone-boundary point k = (0, 0, 1) to Γ. The least direct gap is 8.67 eV, at Γ. Here k is in the reciprocal axes of the conventional cell."]}, "run_times": {"this_calculation": ["VASP, LAK single point, 2 runs (12 atoms): 1.7 min (32 k-points, spin-polarised, light settings) and 2.6 min (128 k-points) on 4 vCPUs.", "The learned potential PET-OMat, finite-difference Hessian to precondition DFT's relaxation (12 atoms): 10 s on 4 vCPUs (AMD EPYC).", "VASP, LAK relaxation (12 atoms, 32 k-points, 3 steps): 2.4 min on 16 vCPUs (AMD EPYC).", "VASP, LAK single point with band energies (12 atoms, 75 k-points, bands at 86 k-points): 3.1 min on 16 vCPUs (Intel Xeon).", "Together these used 1.8 vCPU-hours."]}}